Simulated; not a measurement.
{"formula": "NiRuPt6", "space_group": "C2/m", "property": "relaxed structure and formation energy", "method": {"name": "r²SCAN", "program": "dft", "known_error": "On magnetic metals in our tests, it missed measured formation enthalpies by 0.08 eV per atom and volumes by 2% on average. Its competing phases and elements may have used any of our builds. Put on one zero, their energies agreed within 0.13 meV per atom in nine of ten, but about one magnetic run in fifty ended in another state."}, "notes": ["A learned potential took the relaxation's first steps, and DFT finished it. No distortion of lower symmetry was looked for, except any that an order of spins or orbitals brings, so the crystal may be unstable against one.", "The values with spin–orbit coupling rest on a further run, with no atom moved and the spins started along c. All the others leave it out.", "The hull is built from a list of measured and predicted phases of these elements, in the same method. Most of those were relaxed by a learned potential and then loosely by DFT, which in a few left the potential's cell as it was.", "In our tests the cohesive energies of 22 transition metals missed by 0.4 eV per atom on average, and a compound carries its elements' errors in proportion.", "The states at the Fermi level are averaged over about 0.1 eV.", "A label such as Pt1 counts that element's sites, in the structure's order.", "The formation energy is relative to ferromagnetic fcc Ni, hcp Ru and fcc Pt.", "The magnetic orders were compared without spin–orbit coupling, which is strong on Ru, and can change which is lowest.", "r²SCAN can give a metal moments that are too large, or that the real one lacks, and can choose the wrong order."], "structure": {"cell": {"a": 8.703, "b": 3.883, "c": 7.802, "beta": 116.91}, "sites": [["Ni", "2a", 0, 0, 0], ["Ru", "2c", 0, 0, 0.5], ["Pt", "4i", 0.2491, 0, 0.3715], ["Pt", "4i", 0.2531, 0, 0.8786], ["Pt", "4i", 0.5002, 0, 0.2499]], "relaxed_in": "r²SCAN", "before_relaxation": {"source": "a calculated one from the Alexandria database", "space_group": "C2/m", "cell": {"a": 8.783, "b": 3.906, "c": 7.791, "beta": 116.45}, "sites": [["Ni", "2a", 0, 0, 0], ["Ru", "2c", 0, 0, 0.5], ["Pt", "4i", 0.2471, 0, 0.3722], ["Pt", "4i", 0.2511, 0, 0.8774], ["Pt", "4i", 0.499, 0, 0.2497]]}}, "values": {"formation_energy_eV_per_atom": -0.026, "energy_above_hull_meV_per_atom": 36, "cohesive_energy_eV_per_atom": 5.66, "band_gap_eV": 0.0, "states_at_fermi_level_per_eV_per_atom": 1.07, "unenhanced_sommerfeld_coefficient_mJ_per_K2_per_mol_of_atoms": 2.52, "density_g_per_cm3": 18.79, "volume_Å3_per_atom": 14.69, "magnetic_order": "ferromagnetic", "kind_of_order_is_decided_in_this_method": true, "net_moment_μB_per_formula_unit": 4.37, "formation_energy_with_spin_orbit_eV_per_atom": -0.021, "band_gap_with_spin_orbit_eV": 0.0, "states_at_fermi_level_with_spin_orbit_per_eV_per_atom": 1.13, "dimensions_of_bonding": 3, "is_polar": false, "nearest_neighbours_Å": {"Ni–Pt": 2.72, "Pt–Pt": 2.72, "Ru–Pt": 2.75}, "neighbours": {"Ni": "12 Pt at 2.72 to 2.76 Å [cuboctahedron]", "Ru": "12 Pt (8 at 2.75 and 4 at 2.77 Å) [cuboctahedron]", "Pt1": "1 Ni at 2.72 Å, 8 Pt at 2.74 to 2.79 Å and 3 Ru (2 at 2.75 and 1 at 2.77 Å) [cuboctahedron]", "Pt2": "8 Pt at 2.72 to 2.76 Å, 3 Ni (2 at 2.73 and 1 at 2.76 Å) and 1 Ru at 2.77 Å [cuboctahedron]", "Pt3": "8 Pt at 2.72 to 2.77 Å, 2 Ni at 2.75 Å and 2 Ru at 2.75 Å [cuboctahedron]"}, "shortest_distances_of_other_pairs_Å": {"Ni–Ni": 3.88, "Ru–Ru": 3.88, "Ni–Ru": 3.9}, "lowest_mixture_of_other_formulas": [{"formula": "NiPt5", "space_group": "Cmmm", "share_of_atoms": 0.75, "formation_energy_eV_per_atom": -0.07, "structure_is_from": "Alexandria"}, {"formula": "RuPt", "space_group": "P4/nmm", "share_of_atoms": 0.25, "formation_energy_eV_per_atom": -0.037, "structure_is_from": "Alexandria"}], "energy_above_that_mixture_meV_per_atom": 36}, "notes_on_the_results": {"notes": ["Another structure of this formula, one built by analogy with a form of FeNiPt₆, in space group P4/mmm, lies 4 meV per atom below the crystal, which counts as a tie, and has nearly the same volume."]}, "run_times": {"relaxation_and_ground_state": ["The learned potential PET-OMat, first guess at the structure, which DFT may not use (8 atoms): 8 s on 4 vCPUs (AMD EPYC).", "r²SCAN single point, 2 runs (8 atoms): 16 s (400 k-points, light settings) and 17 s (98 k-points, spin-polarised) on 4 vCPUs (AMD EPYC).", "r²SCAN single point, 19 runs (spin-polarised): from 10 s (8 atoms, 400 k-points, light settings) to 5.2 min (32 atoms, 120 k-points, light settings) on 16 vCPUs (AMD EPYC), summing to 22 min.", "r²SCAN relaxation, 4 runs (spin-polarised): from 22 s (8 atoms, 375 k-points, 5 steps) to 2.3 min (32 atoms, 96 k-points, 6 steps) on 16 vCPUs (AMD EPYC), summing to 5.7 min.", "r²SCAN single point (16 atoms, 200 k-points, spin-polarised, light settings): 1.7 min on 16 vCPUs (AMD EPYC).", "r²SCAN single point with band energies (8 atoms, 810 k-points, bands at 546 k-points, spin-polarised): 44 s on 16 vCPUs (AMD EPYC).", "r²SCAN single point with density of states (8 atoms, 192 k-points, 1,536-point k-mesh for the density of states, spin-polarised): 17 s on 16 vCPUs (AMD EPYC).", "r²SCAN+SOC single point with density of states (8 atoms, 192 k-points, 1,536-point k-mesh for the density of states): 73 s on 16 vCPUs (AMD EPYC).", "Together these used 8.6 vCPU-hours."]}}